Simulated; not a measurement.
{"formula": "LiSrP", "space_group": "P6_3/mmc", "property": "infrared spectrum", "method": {"name": "r²SCAN, from the harmonic vibrations at Γ and the Born charges", "program": "dft", "known_error": "In our tests of r²SCAN on 200 measured infrared and Raman lines of 41 crystals, half of the frequencies were within 1.6% and nine in ten within 7%, soft ones worst, but no intensity was compared with a measurement."}, "notes": ["By symmetry, the optical modes are 2E2g, seen in Raman spectra alone; 2A2u + 2E1u, seen in infrared spectra alone; and 2B1g + B2u + E2u, seen in neither.", "Only a few kinds of bond are examined in naming a mode's motion, so it may also stretch others.", "The lines are at their harmonic, transverse frequencies. Stability away from Γ wasn't calculated. Intensities are areas, averaged over directions and for a mole of the formula as it's written. A relative one has the largest as 100, and is null where symmetry forbids the line. Brackets give the direction of the field that is absorbed. Only the main shares of the kinetic energy are given.", "The remaining notes are on the crystal's structure and ground state.", "The gap in r²SCAN is typically 20 to 30% too narrow, by our tests."], "caution": "Some of these results are doubtful; see the notes after them.", "values": {"infrared_active_lines": 4, "strongest_line_cm-1": 131, "its_intensity_km_per_mol": 499, "total_intensity_km_per_mol": 1508, "highest_polar_longitudinal_frequency_cm-1": 447, "lines": [{"frequency_cm-1": 93, "symmetry": "E2u", "relative_intensity": null, "raman_active": false, "kinetic_energy": "Sr 100%"}, {"frequency_cm-1": 131, "symmetry": "A2u (∥ c)", "relative_intensity": 100, "raman_active": false, "kinetic_energy": "P 75%, Sr 22%"}, {"frequency_cm-1": 162, "symmetry": "E2g", "relative_intensity": null, "raman_active": true, "kinetic_energy": "P 88%"}, {"frequency_cm-1": 166, "symmetry": "E1u (⊥ c)", "relative_intensity": 98, "raman_active": false, "kinetic_energy": "P 65%, Sr 30%"}, {"frequency_cm-1": 170, "symmetry": "B2u", "relative_intensity": null, "raman_active": false, "kinetic_energy": "Sr 100%"}, {"frequency_cm-1": 181, "symmetry": "B1g", "relative_intensity": null, "raman_active": false, "kinetic_energy": "P 68%, Li 32%"}, {"frequency_cm-1": 281, "symmetry": "A2u (∥ c)", "relative_intensity": 11, "raman_active": false, "kinetic_energy": "Li 92%"}, {"frequency_cm-1": 299, "symmetry": "B1g", "relative_intensity": null, "raman_active": false, "kinetic_energy": "Li 68%, P 32%"}, {"frequency_cm-1": 407, "symmetry": "E2g", "relative_intensity": null, "raman_active": true, "kinetic_energy": "Li 88%", "motion": "stretches Li–P"}, {"frequency_cm-1": 409, "symmetry": "E1u (⊥ c)", "relative_intensity": 94, "raman_active": false, "kinetic_energy": "Li 89%", "motion": "stretches Li–P"}]}, "structure": {"cell": {"a": 4.373, "c": 8.047}, "sites": [["Li", "2c", "1/3", "2/3", 0.25], ["Sr", "2a", 0, 0, 0], ["P", "2d", "1/3", "2/3", 0.75]], "relaxed_in": "r²SCAN", "starting_structure": "a calculated one from the Materials Project"}, "ground_state": {"method": "r²SCAN", "program": "dft", "energy_above_hull_meV_per_atom": 0, "magnetic_order": "none"}, "notes_on_the_results": {"notes": ["The second strongest line, at 166 cm⁻¹, is 98% as strong as the strongest, so a small error could make them change places.", "The Born charges, as means over directions and each element's atoms, are 0.89 for Li, 2.34 for Sr and −3.23 for P."]}, "run_times": {"this_property": ["r²SCAN DFPT Γ-point phonons, permittivity and Born charges with their ground state (6 atoms, 144 k-points, 405-point k-mesh for the density and further k-points of its own for the field's response): 50 s on 4 vCPUs (AMD EPYC)."]}}